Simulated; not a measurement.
{"series": "Responses to fields and strains: AlN with 12 Mg on cation sites and 12 Zr on cation sites, in a cell of 48 formula units, stress-free", "what_changes": "the dopants' arrangement", "about": "These values are gathered from the members' own records, and the series may have further members that aren't given here. A pair of members is compared in the methods that have both. The methods disagree on it if two put it in opposite orders, each by more than any stated margin, and it's otherwise too close to tell if one is within that margin. Signs are counted likewise. A percentage is null where the mean size is within the margin. Agreement between methods doesn't show that they're right.", "quantities": [{"quantity": "the wurtzite phase's static permittivity along c", "methods_and_checks": ["DFT, for one domain at 0 K, from structures that the learned potential PET-MAD proposed. Each functional has its own relaxations. Against measurements, the static permittivity of stress-free cells in r²SCAN+rVV10 had errors of −35 to +15% (9 values) in AlN and its alloys."], "members": [{"member": "in quasi-random arrangement 1", "r²SCAN+rVV10": 15.92, "r²SCAN": 15.76, "PBEsol": 17.64, "LDA": 17.62, "HSE06": 16.05}, {"member": "in quasi-random arrangement 2", "r²SCAN+rVV10": 16.92, "r²SCAN": 16.87, "PBEsol": 18.66, "LDA": 18.42, "HSE06": 17.2}, {"member": "in quasi-random arrangement 3", "r²SCAN+rVV10": 14.65, "r²SCAN": 14.61, "PBEsol": 16.02, "LDA": 15.86, "HSE06": 14.69}, {"member": "in quasi-random arrangement 4", "r²SCAN+rVV10": 14.31, "r²SCAN": 14.25, "PBEsol": 15.55, "LDA": 15.37, "HSE06": 14.25}, {"member": "filling adjacent basal planes in turn", "r²SCAN+rVV10": 11.21, "r²SCAN": 11.23, "PBEsol": 12.05, "LDA": 11.81, "HSE06": 11.11}, {"member": "confined to every second basal plane", "r²SCAN+rVV10": 12.59, "r²SCAN": 12.58, "PBEsol": 13.69, "LDA": 13.51, "HSE06": 12.61}, {"member": "filling whole columns along c", "r²SCAN+rVV10": 16.89, "r²SCAN": 17.07, "PBEsol": 18.43, "LDA": 17.84, "HSE06": 17.2}], "agreement": {"margin": 0.05, "all methods": {"on_each_member's_sign": {"agree": 7, "disagree": 0}, "on_each_pair's_order": {"agree": 20, "disagree": 1}}, "r²SCAN against r²SCAN+rVV10": {"on_each_member's_sign": {"agree": 7, "disagree": 0}, "on_each_pair's_order": {"agree": 20, "disagree": 0, "too_close_to_tell": 1}, "mean_difference": -0.0171, "mean_absolute_difference_as_percent_of_the_mean_size": 0.5, "mean_absolute_difference_in_changes_between_members_as_percent_of_their_mean_size": 4.5}, "PBEsol against r²SCAN+rVV10": {"on_each_member's_sign": {"agree": 7, "disagree": 0}, "on_each_pair's_order": {"agree": 20, "disagree": 0, "too_close_to_tell": 1}, "mean_difference": 1.36, "mean_absolute_difference_as_percent_of_the_mean_size": 9.3, "mean_absolute_difference_in_changes_between_members_as_percent_of_their_mean_size": 15.5}, "LDA against r²SCAN+rVV10": {"on_each_member's_sign": {"agree": 7, "disagree": 0}, "on_each_pair's_order": {"agree": 20, "disagree": 0, "too_close_to_tell": 1}, "mean_difference": 1.13, "mean_absolute_difference_as_percent_of_the_mean_size": 7.7, "mean_absolute_difference_in_changes_between_members_as_percent_of_their_mean_size": 17.3}, "HSE06 against r²SCAN+rVV10": {"on_each_member's_sign": {"agree": 7, "disagree": 0}, "on_each_pair's_order": {"agree": 20, "disagree": 0, "too_close_to_tell": 1}, "mean_difference": 0.0886, "mean_absolute_difference_as_percent_of_the_mean_size": 0.9, "mean_absolute_difference_in_changes_between_members_as_percent_of_their_mean_size": 7.4}}}, {"quantity": "the wurtzite phase's e33, in C/m²", "methods_and_checks": ["DFT, for one domain at 0 K, from structures that the learned potential PET-MAD proposed. Each functional has its own relaxations. Against measurements, the constants e of stress-free cells in r²SCAN+rVV10 had errors of −13 to +24% (14 values) in AlN and its alloys."], "members": [{"member": "in quasi-random arrangement 1", "r²SCAN+rVV10": 3.2, "r²SCAN": 3.1, "PBEsol": 3.47, "LDA": 3.61, "HSE06": 3.27}, {"member": "in quasi-random arrangement 2", "r²SCAN+rVV10": 3.29, "r²SCAN": 3.21, "PBEsol": 3.52, "LDA": 3.63, "HSE06": 3.35}, {"member": "in quasi-random arrangement 3", "r²SCAN+rVV10": 2.74, "r²SCAN": 2.63, "PBEsol": 2.97, "LDA": 3.14, "HSE06": 2.77}, {"member": "in quasi-random arrangement 4", "r²SCAN+rVV10": 2.79, "r²SCAN": 2.69, "PBEsol": 3.0, "LDA": 3.16, "HSE06": 2.82}, {"member": "filling adjacent basal planes in turn", "r²SCAN+rVV10": 1.54, "r²SCAN": 1.47, "PBEsol": 1.62, "LDA": 1.71, "HSE06": 1.56}, {"member": "confined to every second basal plane", "r²SCAN+rVV10": 2.09, "r²SCAN": 1.97, "PBEsol": 2.22, "LDA": 2.38, "HSE06": 2.14}, {"member": "filling whole columns along c", "r²SCAN+rVV10": 2.81, "r²SCAN": 2.75, "PBEsol": 2.99, "LDA": 3.05, "HSE06": 2.82}], "agreement": {"margin": 0.015, "all methods": {"on_each_member's_sign": {"agree": 7, "disagree": 0}, "on_each_pair's_order": {"agree": 19, "disagree": 2}}, "r²SCAN against r²SCAN+rVV10": {"on_each_member's_sign": {"agree": 7, "disagree": 0}, "on_each_pair's_order": {"agree": 21, "disagree": 0}, "mean_difference": -0.0914, "mean_absolute_difference_as_percent_of_the_mean_size": 3.5, "mean_absolute_difference_in_changes_between_members_as_percent_of_their_mean_size": 3.7}, "PBEsol against r²SCAN+rVV10": {"on_each_member's_sign": {"agree": 7, "disagree": 0}, "on_each_pair's_order": {"agree": 20, "disagree": 0, "too_close_to_tell": 1}, "mean_difference": 0.19, "mean_absolute_difference_as_percent_of_the_mean_size": 7.2, "mean_absolute_difference_in_changes_between_members_as_percent_of_their_mean_size": 10.9}, "LDA against r²SCAN+rVV10": {"on_each_member's_sign": {"agree": 7, "disagree": 0}, "on_each_pair's_order": {"agree": 19, "disagree": 2}, "mean_difference": 0.317, "mean_absolute_difference_as_percent_of_the_mean_size": 12.0, "mean_absolute_difference_in_changes_between_members_as_percent_of_their_mean_size": 14.9}, "HSE06 against r²SCAN+rVV10": {"on_each_member's_sign": {"agree": 7, "disagree": 0}, "on_each_pair's_order": {"agree": 20, "disagree": 0, "too_close_to_tell": 1}, "mean_difference": 0.0386, "mean_absolute_difference_as_percent_of_the_mean_size": 1.5, "mean_absolute_difference_in_changes_between_members_as_percent_of_their_mean_size": 3.7}}}, {"quantity": "the wurtzite phase's d33 with its plane clamped, in pm/V", "methods_and_checks": ["DFT, for one domain at 0 K, from structures that the learned potential PET-MAD proposed. Each functional has its own relaxations. Against measurements, the constants d of stress-free cells in r²SCAN+rVV10 had errors of −22 to +28% (9 values) in AlN and its alloys."], "members": [{"member": "in quasi-random arrangement 1", "r²SCAN+rVV10": 19.47, "r²SCAN": 18.71, "PBEsol": 24.65, "LDA": 24.36, "HSE06": 20.56}, {"member": "in quasi-random arrangement 2", "r²SCAN+rVV10": 20.15, "r²SCAN": 19.59, "PBEsol": 24.82, "LDA": 24.6, "HSE06": 21.02}, {"member": "in quasi-random arrangement 3", "r²SCAN+rVV10": 15.12, "r²SCAN": 14.36, "PBEsol": 18.87, "LDA": 19.56, "HSE06": 15.59}, {"member": "in quasi-random arrangement 4", "r²SCAN+rVV10": 15.88, "r²SCAN": 14.99, "PBEsol": 19.82, "LDA": 20.67, "HSE06": 16.34}, {"member": "filling adjacent basal planes in turn", "r²SCAN+rVV10": 6.57, "r²SCAN": 6.23, "PBEsol": 7.53, "LDA": 7.68, "HSE06": 6.75}, {"member": "confined to every second basal plane", "r²SCAN+rVV10": 10.61, "r²SCAN": 9.92, "PBEsol": 12.6, "LDA": 13.28, "HSE06": 11.3}, {"member": "filling whole columns along c", "r²SCAN+rVV10": 13.6, "r²SCAN": 13.28, "PBEsol": 16.46, "LDA": 16.06, "HSE06": 13.9}], "agreement": {"margin": 0.05, "all methods": {"on_each_member's_sign": {"agree": 7, "disagree": 0}, "on_each_pair's_order": {"agree": 21, "disagree": 0}}, "r²SCAN against r²SCAN+rVV10": {"on_each_member's_sign": {"agree": 7, "disagree": 0}, "on_each_pair's_order": {"agree": 21, "disagree": 0}, "mean_difference": -0.617, "mean_absolute_difference_as_percent_of_the_mean_size": 4.3, "mean_absolute_difference_in_changes_between_members_as_percent_of_their_mean_size": 4.5}, "PBEsol against r²SCAN+rVV10": {"on_each_member's_sign": {"agree": 7, "disagree": 0}, "on_each_pair's_order": {"agree": 21, "disagree": 0}, "mean_difference": 3.34, "mean_absolute_difference_as_percent_of_the_mean_size": 23.0, "mean_absolute_difference_in_changes_between_members_as_percent_of_their_mean_size": 31.4}, "LDA against r²SCAN+rVV10": {"on_each_member's_sign": {"agree": 7, "disagree": 0}, "on_each_pair's_order": {"agree": 21, "disagree": 0}, "mean_difference": 3.54, "mean_absolute_difference_as_percent_of_the_mean_size": 24.5, "mean_absolute_difference_in_changes_between_members_as_percent_of_their_mean_size": 29.3}, "HSE06 against r²SCAN+rVV10": {"on_each_member's_sign": {"agree": 7, "disagree": 0}, "on_each_pair's_order": {"agree": 21, "disagree": 0}, "mean_difference": 0.58, "mean_absolute_difference_as_percent_of_the_mean_size": 4.0, "mean_absolute_difference_in_changes_between_members_as_percent_of_their_mean_size": 6.8}}}, {"quantity": "the wurtzite phase's thickness coupling kt², in %", "methods_and_checks": ["DFT, for one domain at 0 K, from structures that the learned potential PET-MAD proposed. Each functional has its own relaxations. Against measurements, the coupling of stress-free cells in r²SCAN+rVV10 had errors of −4 to +94% (7 values) in AlN and its alloys."], "members": [{"member": "in quasi-random arrangement 1", "r²SCAN+rVV10": 30.7, "r²SCAN": 29.3, "PBEsol": 35.4, "LDA": 36.0, "HSE06": 32.1}, {"member": "in quasi-random arrangement 2", "r²SCAN+rVV10": 30.7, "r²SCAN": 29.7, "PBEsol": 34.6, "LDA": 35.4, "HSE06": 31.6}, {"member": "in quasi-random arrangement 3", "r²SCAN+rVV10": 24.2, "r²SCAN": 22.6, "PBEsol": 28.3, "LDA": 30.4, "HSE06": 24.9}, {"member": "in quasi-random arrangement 4", "r²SCAN+rVV10": 25.9, "r²SCAN": 24.2, "PBEsol": 30.1, "LDA": 32.5, "HSE06": 26.8}, {"member": "filling adjacent basal planes in turn", "r²SCAN+rVV10": 9.3, "r²SCAN": 8.4, "PBEsol": 10.2, "LDA": 11.2, "HSE06": 9.7}, {"member": "confined to every second basal plane", "r²SCAN+rVV10": 16.6, "r²SCAN": 15.0, "PBEsol": 18.7, "LDA": 20.9, "HSE06": 17.8}, {"member": "filling whole columns along c", "r²SCAN+rVV10": 20.3, "r²SCAN": 19.5, "PBEsol": 23.2, "LDA": 23.7, "HSE06": 20.5}], "agreement": {"margin": 0.15, "all methods": {"on_each_member's_sign": {"agree": 7, "disagree": 0}, "on_each_pair's_order": {"agree": 20, "disagree": 1}}, "r²SCAN against r²SCAN+rVV10": {"on_each_member's_sign": {"agree": 7, "disagree": 0}, "on_each_pair's_order": {"agree": 20, "disagree": 0, "too_close_to_tell": 1}, "mean_difference": -1.29, "mean_absolute_difference_as_percent_of_the_mean_size": 5.7, "mean_absolute_difference_in_changes_between_members_as_percent_of_their_mean_size": 4.8}, "PBEsol against r²SCAN+rVV10": {"on_each_member's_sign": {"agree": 7, "disagree": 0}, "on_each_pair's_order": {"agree": 20, "disagree": 0, "too_close_to_tell": 1}, "mean_difference": 3.26, "mean_absolute_difference_as_percent_of_the_mean_size": 14.5, "mean_absolute_difference_in_changes_between_members_as_percent_of_their_mean_size": 17.1}, "LDA against r²SCAN+rVV10": {"on_each_member's_sign": {"agree": 7, "disagree": 0}, "on_each_pair's_order": {"agree": 20, "disagree": 0, "too_close_to_tell": 1}, "mean_difference": 4.63, "mean_absolute_difference_as_percent_of_the_mean_size": 20.5, "mean_absolute_difference_in_changes_between_members_as_percent_of_their_mean_size": 21.1}, "HSE06 against r²SCAN+rVV10": {"on_each_member's_sign": {"agree": 7, "disagree": 0}, "on_each_pair's_order": {"agree": 20, "disagree": 0, "too_close_to_tell": 1}, "mean_difference": 0.814, "mean_absolute_difference_as_percent_of_the_mean_size": 3.6, "mean_absolute_difference_in_changes_between_members_as_percent_of_their_mean_size": 5.5}}}, {"quantity": "the wurtzite phase's C33, in GPa", "methods_and_checks": ["DFT, for one domain at 0 K, from structures that the learned potential PET-MAD proposed. Each functional has its own relaxations. Against measurements, the stiffness of stress-free cells in r²SCAN+rVV10 had errors of −16 to +14% (19 values) in AlN and its alloys."], "members": [{"member": "in quasi-random arrangement 1", "r²SCAN+rVV10": 164.0, "r²SCAN": 166.0, "PBEsol": 141.0, "LDA": 148.0, "HSE06": 159.0}, {"member": "in quasi-random arrangement 2", "r²SCAN+rVV10": 163.0, "r²SCAN": 164.0, "PBEsol": 142.0, "LDA": 148.0, "HSE06": 159.0}, {"member": "in quasi-random arrangement 3", "r²SCAN+rVV10": 181.0, "r²SCAN": 183.0, "PBEsol": 157.0, "LDA": 160.0, "HSE06": 178.0}, {"member": "in quasi-random arrangement 4", "r²SCAN+rVV10": 176.0, "r²SCAN": 179.0, "PBEsol": 151.0, "LDA": 153.0, "HSE06": 173.0}, {"member": "filling adjacent basal planes in turn", "r²SCAN+rVV10": 235.0, "r²SCAN": 236.0, "PBEsol": 215.0, "LDA": 222.0, "HSE06": 231.0}, {"member": "confined to every second basal plane", "r²SCAN+rVV10": 197.0, "r²SCAN": 199.0, "PBEsol": 176.0, "LDA": 179.0, "HSE06": 189.0}, {"member": "filling whole columns along c", "r²SCAN+rVV10": 206.0, "r²SCAN": 207.0, "PBEsol": 182.0, "LDA": 190.0, "HSE06": 203.0}], "agreement": {"margin": 1.5, "all methods": {"on_each_member's_sign": {"agree": 7, "disagree": 0}, "on_each_pair's_order": {"agree": 20, "disagree": 0, "too_close_to_tell": 1}}, "r²SCAN against r²SCAN+rVV10": {"on_each_member's_sign": {"agree": 7, "disagree": 0}, "on_each_pair's_order": {"agree": 20, "disagree": 0, "too_close_to_tell": 1}, "mean_difference": 1.71, "mean_absolute_difference_as_percent_of_the_mean_size": 0.9, "mean_absolute_difference_in_changes_between_members_as_percent_of_their_mean_size": 2.8}, "PBEsol against r²SCAN+rVV10": {"on_each_member's_sign": {"agree": 7, "disagree": 0}, "on_each_pair's_order": {"agree": 20, "disagree": 0, "too_close_to_tell": 1}, "mean_difference": -22.6, "mean_absolute_difference_as_percent_of_the_mean_size": 12.0, "mean_absolute_difference_in_changes_between_members_as_percent_of_their_mean_size": 7.5}, "LDA against r²SCAN+rVV10": {"on_each_member's_sign": {"agree": 7, "disagree": 0}, "on_each_pair's_order": {"agree": 20, "disagree": 0, "too_close_to_tell": 1}, "mean_difference": -17.4, "mean_absolute_difference_as_percent_of_the_mean_size": 9.2, "mean_absolute_difference_in_changes_between_members_as_percent_of_their_mean_size": 13.7}, "HSE06 against r²SCAN+rVV10": {"on_each_member's_sign": {"agree": 7, "disagree": 0}, "on_each_pair's_order": {"agree": 20, "disagree": 0, "too_close_to_tell": 1}, "mean_difference": -4.29, "mean_absolute_difference_as_percent_of_the_mean_size": 2.3, "mean_absolute_difference_in_changes_between_members_as_percent_of_their_mean_size": 6.2}}}]}